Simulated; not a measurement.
{"formula": "Ce3AmZr4O14", "space_group": "R-3m", "property": "refractive index and optical absorption", "method": {"name": "r²SCAN+U by independent particles, moved to HSE06's gap, without excitons, local fields, phonons or spin–orbit coupling", "program": "dft", "known_error": "We have no test on magnets, and in our tests on 54 other crystals with direct gaps over 1.2 eV, it missed the refractive index measured below the gap by 3% on average."}, "notes": ["Spin–orbit coupling, which is left out, splits a partly filled f shell, and may change the gap and this spectrum markedly.", "The onsets share the error of HSE06's gap. We have no test on such magnets, and in our tests on four magnetic dioxides of actinides HSE06 missed the measured gap by 0.3 eV on average.", "Coordinates of k are in the reciprocal axes of the conventional cell.", "The remaining notes are on the crystal's structure and ground state.", "One compound that might be among its lowest competing phases, Ce₅Am₁₁O₂₄ (structure by analogy, space group P1, with 40 atoms in its primitive cell), went uncalculated, so the energy above the hull may be too low.", "Nearly all the compounds of Am from which the hull is built are copies of like elements' compounds, so a missing competing phase is likelier than usual.", "A partly filled 5f shell has several states in r²SCAN, and a calculation can end in one that is up to 0.1 eV per atom above the lowest, with another gap and another ranking of the magnetic orders. In our tests against measurement, r²SCAN bound trivalent americium too weakly, by about 0.8 eV for each Am atom, and tetravalent by 0.4. So it can make americium divalent where it really isn't.", "The ground state's moments on americium are the spins alone, without the orbital moments that spin–orbit coupling brings. In trivalent americium, the usual kind, the orbital moment cancels the spin, so americium may really have no moment.", "r²SCAN puts the filled 5f levels of americium too high and the empty ones too low, so the real gap may be much wider than r²SCAN's, as it was by 1.5 to 2 eV in our tests of three dioxides.", "The ground state's two gaps alone don't show whether spin–orbit coupling has inverted the bands.", "r²SCAN+U can choose the wrong magnetic order, or give one to a crystal that really has none."], "caution": "The crystal's structure or ground state is in some doubt; see the notes after the results.", "values": {"refractive_index_at_long_wavelengths": 2.02, "electronic_permittivity": 4.06, "refractive_index_at_589_nm": 2.09, "refractive_index_at_589_nm_by_polarisation": {"across c": 2.07, "along c": 2.13}, "birefringence_at_long_wavelengths": 0.029, "birefringence_at_589_nm": 0.064, "abbe_number": null, "onset_of_direct_absorption_at_1_per_μm_eV": 2.51, "onset_above_band_gap_eV": 0.02, "onset_of_direct_absorption_at_10_per_μm_eV": 2.57, "direct_absorption_at_589_nm_per_μm": 0, "efficiency_of_an_ideal_solar_cell_0.5_μm_thick_by_direct_absorption_percent": 5.6}, "structure": {"cell": {"a": 7.58, "c": 18.626}, "sites": [["Ce", "9d", 0.5, 0, 0.5], ["Am", "3a", 0, 0, 0], ["Zr", "3b", 0, 0, 0.5], ["Zr", "9e", 0.5, 0, 0], ["O", "6c", 0, 0, 0.1239], ["O", "18h", 0.1389, 0.8611, 0.4443], ["O", "18h", 0.1395, 0.8605, 0.6945]], "relaxed_in": "r²SCAN+U (U = 1 eV on Ce)", "starting_structure": "a guess, made by putting other elements into another crystal's structure, with its cell estimated from like compounds, by learned potentials and a fit to DFT's volumes"}, "ground_state": {"method": "r²SCAN+U", "program": "dft", "energy_above_hull_meV_per_atom": 0, "magnetic_order": "ferromagnetic", "kind_of_order_is_decided_in_this_method": false}, "notes_on_the_results": {"notes": ["Every transition is moved up by 2.28 eV, which makes the least direct gap 2.51 eV, as in HSE06. That is also its band gap, to within 0.02 eV.", "The transition across r²SCAN+U's least direct gap, at the zone-boundary point k = (0, 0, 1.5), is forbidden or nearly so: its Kane energy 2|p|²/m is under 0.01 eV. No transition at that point up to 3.0 eV higher has a mean Kane energy of 1 eV. But absorption is strong just above that gap, so the transition across the least direct gap doesn't describe the edge.", "The polarisations' onsets lie close together: their spread, from where one reaches 1 per μm to where all do, is 0.01 eV.", "Up to 10 eV, the mean ε₂, smoothed by 0.1 eV, has peaks of 1.3 at 2.6 eV, 0.84 at 5.7 eV, 0.68 at 6.4 eV and 6.5 at 8.9 eV.", "The mean index rises by 0.2867 from 656 to 486 nm, for an Abbe number of 3.8, which doesn't count, since the crystal absorbs at or near those wavelengths.", "Sunlight (AM1.5G) offers 6.3 mA/cm² above the band gap of 2.49 eV, of which a film 500 nm thick on a mirror, with no reflection at its front, absorbs 2.8. With only the radiative loss of a perfect absorber with that gap, a film's efficiency would be 5.6%. That is as uncertain as the absorption near the edge.", "The shift exceeds the gap that it corrects, so the strength of the absorption near the edge is uncertain. Where that absorption is strong, the index is uncertain too, even at long wavelengths. In a magnet one shift for all transitions is crude, and those within an ion's own shell, which colour many such crystals, are missing. With Am, spin–orbit coupling could lower the edge by anything from almost nothing to about 1.2 eV, and no value from this spectrum is corrected for that. If p, d or f levels of Am form a band edge, spin–orbit coupling mixes them, which can brighten a weak or forbidden transition, though not one that parity forbids. r²SCAN+U misplaces the f levels of Ce and Am, so the transitions from or to them are unreliable.", "The remaining notes are on the crystal's structure and ground state.", "The magnetic order is undecided, since the lowest states are too close to rank with confidence."]}, "run_times": {"this_property": ["HSE06 single point with band energies, 2 runs (22 atoms, 3×3×3 k-mesh, bands at 3 k-points, spin-polarised): 4.1 to 4.2 min each on 16 vCPUs (Intel Xeon).", "PBEsol+U single point, 2 runs (22 atoms, 2×2×2 k-mesh, spin-polarised): 16 s to 2.2 min each on 4 vCPUs (Intel Xeon).", "PBEsol+U search for the lowest filling of the orbitals (22 atoms, 2×2×2 k-mesh, spin-polarised, light settings): 67 s on 4 vCPUs (Intel Xeon).", "r²SCAN+U single point with independent-particle optics, 2 runs (22 atoms, 128 k-points, spin-polarised): 73 s (1 k-point for the optics, 94 empty bands) and 14 min (135 empty bands, k·p interpolation between the k-points) on 16 vCPUs (Intel Xeon).", "Together these used 6.4 vCPU-hours."]}}